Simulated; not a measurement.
{"formula": "La2Ni3PtSb4", "space_group": "P-4m2", "property": "plasma frequency and Fermi velocity", "method": {"name": "r²SCAN", "program": "The DFT code and BoltzTraP2 26.3.1", "known_error": "In our tests on 28 metals, its plasma frequencies missed the measured ones by 13% in the median and were mostly too high, most of all in the magnets Fe and FeSn, at 1.7 and 2.6 times the measured."}, "notes": ["BoltzTraP2 interpolated the bands from 1575 irreducible k-points. The sums over the Fermi surface are at 300 K, without spin–orbit coupling. The plasma frequency is Drude's, unscreened. All electrons are taken to have one mean free path λ, which isn't calculated. Correlations that make electrons heavier are left out."], "values": {"plasma_frequency_eV": 3.65, "rms_fermi_velocity_1e5_m_per_s": 5.4, "resistivity_times_mean_free_path_1e-16_ohm_m2": 21.0, "lowest_plasma_frequency_eV": 3.05, "highest_plasma_frequency_eV": 3.92, "resistivity_times_mean_free_path_along_best_axis_1e-16_ohm_m2": 17.9, "resistivity_times_mean_free_path_along_worst_axis_1e-16_ohm_m2": 32.4}, "structure": {"cell": {"a": 4.569, "c": 10.018}, "sites": [["La", "2g", 0, 0.5, 0.2436], ["Ni", "1a", 0, 0, 0], ["Ni", "2g", 0, 0.5, 0.6155], ["Pt", "1b", 0.5, 0.5, 0], ["Sb", "1c", 0.5, 0.5, 0.5], ["Sb", "1d", 0, 0, 0.5], ["Sb", "2g", 0, 0.5, 0.866]], "relaxed_in": "r²SCAN", "starting_structure": "a calculated one from the Alexandria database"}, "ground_state": {"method": "r²SCAN", "program": "dft", "energy_above_hull_meV_per_atom": 25, "magnetic_order": "none"}, "notes_on_the_results": {"notes": ["The plasma frequency is 3.92 eV in the ab plane and 3.05 along c, with a root mean square of 3.65. On their own k-mesh, these sums have 0.37 states per eV and atom at the Fermi level.", "The resistivity times λ is 17.9 × 10⁻¹⁶ Ω m² in the ab plane and 32.4 along c, with a harmonic mean of 21.0."]}, "run_times": {"this_property": ["r²SCAN single point with band energies (10 atoms, 216 k-points, bands at 50 k-points): 29 s on 4 vCPUs (AMD EPYC).", "r²SCAN single point with band energies, 9 runs (10 atoms, 216 k-points): from 14 s (bands at 105 k-points) to 48 s (bands at 787 k-points) on 16 vCPUs (AMD EPYC), summing to 5.4 min.", "BoltzTraP2, band interpolation and Boltzmann transport, 5 runs (10 atoms, 7 bands): from 4 s (50 irreducible k-points) to 20 s (1,575 irreducible k-points) on 4 vCPUs, summing to 41 s.", "Together these used 91 vCPU-minutes."]}}